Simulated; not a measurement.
{"material": "Hf₂Si on Ga₂AsSb(001)", "family": "metallic compounds on III–V and II–VI semiconductors", "design": {"semiconductor": "Ga2AsSb", "face": "(001)", "contact": "Hf2Si"}, "name": "Hf₂Si on Ga₂AsSb(001)", "semiconductor": "Ga2AsSb", "semiconductor_face": "(001)", "contact": "Hf2Si", "contact_structure": "CuAl₂ type", "contact_space_group": "I4/mcm", "spin": "none, so any magnetic order is left out", "terminating_element": null, "segregated_element": null, "method": "Periodic cells of alternating semiconductor and contact, each with two interfaces and its own orientation of the contact, which takes the strain. The learned potential PET-MAD chose each cell's endings and arrangement. Our DFT code then relaxed all but the semiconductor's middle in r²SCAN (PAW, 480 eV). A barrier joins r²SCAN's Fermi level to the bulk's HSE06 band edges through the electrostatic potential in that middle, with spin–orbit coupling in the valence edge. It and the interface energy are means of the cell's two interfaces. The interface energy is against the bulk semiconductor and the strained contact, whose strain energy is the learned potential's, at the chemical potentials given, and against the pure element for any added atoms. A relaxation has settled once its forces are under 0.12 eV/Å and the next step promises under 0.03 eV, or once they are under 0.35 eV/Å and two steps have gained under 0.03 eV.", "check_against_measurements": {"summary": "This method failed its comparison with measurements on such contacts. Against 47 published barriers of cleanly laid contacts on III–V crystals, nearly all pure metals and two on an antimony-covered face, it was 0.30 eV off (root mean square), and 0.19 eV too low on average. The difference between two contacts on one crystal was 0.22 eV off, which is worse than the 0.17 eV of predicting none, though the difference between two semiconductors under one metal did beat that. These compounds, the ordered alloys and interface energies are unchecked. So these values are this method's, and aren't known to be a real contact's.", "properties": {}}, "notes": ["with one cell, the barrier is that of the arrangement found, and another search could give a different one", "arsenic's chemical potential is against its layers as r²SCAN relaxed them, which lie much further apart than in grey arsenic", "every interface is clean and at 0 K; the search lets the outer 3 to 4 Å of each crystal mix, which for a reactive metal can take up most or all of the contact, as that may be only 11 Å thick", "the search is short and can miss the lowest arrangement, and the barriers have no image lowering or band bending", "the k-mesh is shifted to leave out the zone's centre, so states at a band's very edge aren't sampled; a negative barrier means that the Fermi level lies in the band, and its size is rough", "VASP supplied the band edges' small steps from the k-mesh to the true extrema, and the spin–orbit shift", "Ga₂AsSb is an ordered crystal, which stands for the alloy with equal parts", "a parent compound's calculated gap is 0.2 to 0.4 eV too narrow, so this crystal's is probably narrower than the real alloy's"], "caution": "Some of these results are doubtful; see the notes after them.", "electron_barrier_eV": 0.02, "hole_barrier_eV": 0.39, "hse06_band_gap_eV": 0.41, "interface_energy_J_per_m2": 0.49, "values_are": "means over the cells", "cells_without_a_result": 0, "barrier_standard_error_eV": 0.32, "barrier_standard_error_is": "from the difference between a cell's two interfaces", "chemical_potentials_against_the_elements_eV": {"Ga": -0.2, "As": -0.41, "Sb": -0.41, "Hf": -0.59, "Si": -1.18}, "cells": [{"contact_face": "(001)", "contact_strains_percent": [0.7, 0.7], "area_angstrom2": 87.2, "formula": "As26Ga40Hf49Sb20Si20", "electron_barrier_eV": 0.02, "hole_barrier_eV": 0.39, "interface_energy_J_per_m2": 0.49, "rough_electron_barriers_at_the_semiconductors_upper_and_lower_faces_from_the_field_in_its_middle_eV": [0.34, -0.29], "depth_of_the_deepest_atom_whose_bonding_differs_from_the_bulks_angstrom": 4.2, "k_mesh": [4, 4, 1], "largest_force_eV_per_angstrom": 0.111, "relaxation_settled": true, "thickest_mixed_layer_angstrom": 0.9, "contact_atoms": 69, "contact_atoms_over_3.6_angstrom_from_the_semiconductors": 49, "structure_from_the_learned_potential": {"lattice_angstrom": [[4.176, 8.351, 0.0], [-8.351, 4.176, 0.0], [0.016, 2.042, 40.102]], "species": ["Hf", "Hf", "Hf", "Hf", "Hf", "Hf", "Hf", "Hf", "Si", "Si", "Si", "Si", "Hf", "Hf", "Hf", "Hf", "Hf", "Hf", "Hf", "Hf", "As", "As", "As", "As", "As", "Hf", "Ga", "Ga", "Ga", "Ga", "Ga", "Sb", "Sb", "Sb", "Sb", "Sb", "Ga", "Ga", "Ga", "Ga", "Ga", "As", "As", "As", "As", "As", "Ga", "Ga", "Ga", "Ga", "Ga", "Sb", "Sb", "Sb", "Sb", "Sb", "Ga", "Ga", "Ga", "Ga", "Ga", "As", "As", "As", "As", "As", "Ga", "Ga", "Ga", "Ga", "Ga", "Sb", "Sb", "Sb", "Sb", "Sb", "Ga", "Ga", "Ga", "Ga", "Ga", "As", "As", "As", "As", "As", "Ga", "Ga", "Ga", "Ga", "Ga", "Sb", "Sb", "Sb", "Sb", "Sb", "Ga", "Ga", "Ga", "Ga", "Ga", "As", "As", "As", "As", "As", "As", "Hf", "Hf", "Hf", "Hf", "Hf", "Hf", "Hf", "Hf", "Si", "Si", "Si", "Si", "Hf", "Hf", "Hf", "Hf", "Hf", "Hf", "Hf", "Hf", "Si", "Si", "Si", "Si", "Hf", "Hf", "Hf", "Hf", "Hf", "Hf", "Hf", "Hf", "Si", "Si", "Si", "Si", "Hf", "Hf", "Hf", "Hf", "Hf", "Hf", "Hf", "Hf", "Si", "Si", "Si", "Si"], "cartesian_positions_angstrom": [[-0.416, 2.311, -16.192], [-3.766, 6.033, -16.189], [-6.007, 8.746, -16.184], [-6.522, 3.775, -16.185], [2.448, 8.068, -16.158], [-2.453, 8.626, -16.161], [-3.936, 2.467, -16.156], [-0.244, 5.878, -16.158], [-2.09, 4.173, -15.021], [-6.265, 6.26, -14.88], [-4.176, 10.436, -14.816], [-0.002, 8.345, -14.782], [0.285, 3.802, -13.699], [-4.448, 7.981, -13.691], [-8.084, 4.54, -13.693], [-4.465, 4.542, -13.697], [-1.674, 6.587, -13.559], [-1.683, 10.175, -13.569], [1.679, 6.523, -13.565], [-2.505, 1.754, -13.566], [-2.088, 4.163, -12.252], [2.04, 4.218, -11.788], [-6.221, 4.138, -11.792], [-2.704, 8.371, -11.691], [2.696, 8.342, -11.688], [-0.005, 8.344, -11.346], [-2.094, 6.107, -10.582], [-2.074, 2.252, -10.562], [-6.256, 6.266, -10.474], [2.133, 6.206, -10.398], [-2.144, 10.505, -10.398], [-0.036, 6.357, -8.906], [0.031, 10.355, -8.913], [-4.145, 6.232, -8.911], [-0.016, 2.122, -8.908], [-4.179, 10.44, -8.777], [-4.18, 4.181, -7.29], [-4.166, 8.308, -7.279], [-0.01, 0.045, -7.278], [0.003, 4.176, -7.291], [0.001, 8.358, -7.209], [-6.264, 4.176, -5.906], [2.088, 4.176, -5.906], [2.088, 8.351, -5.906], [-2.088, 4.176, -5.906], [-2.088, 8.351, -5.906], [-2.088, 10.439, -4.532], [-6.264, 6.264, -4.532], [2.088, 6.264, -4.532], [-2.088, 2.088, -4.532], [-2.088, 6.264, -4.532], [-4.176, 2.088, -2.952], [-4.176, 6.264, -2.952], [-4.176, 10.439, -2.952], [0.0, 2.088, -2.952], [0.0, 6.264, -2.952], [-4.176, 4.176, -1.374], [-4.176, 8.351, -1.374], [0.0, 0.0, -1.374], [0.0, 4.176, -1.374], [0.0, 8.351, -1.374], [-6.264, 4.176, -0.0], [2.088, 4.176, -0.0], [2.088, 8.351, -0.0], [-2.088, 4.176, -0.0], [-2.088, 8.351, -0.0], [-2.088, 10.439, 1.374], [-6.264, 6.264, 1.374], [2.088, 6.264, 1.374], [-2.088, 2.088, 1.374], [-2.088, 6.264, 1.374], [-4.176, 2.088, 2.953], [-4.176, 6.264, 2.953], [-4.176, 10.439, 2.953], [0.0, 2.088, 2.953], [0.0, 6.264, 2.953], [-4.176, 4.176, 4.532], [-4.176, 8.351, 4.532], [0.0, 0.0, 4.532], [0.0, 4.176, 4.532], [0.0, 8.351, 4.532], [-6.264, 4.176, 5.905], [2.088, 4.176, 5.905], [2.088, 8.351, 5.905], [-2.088, 4.176, 5.905], [-2.088, 8.351, 5.905], [-2.266, 10.439, 7.31], [-6.2, 6.238, 7.284], [2.164, 6.278, 7.313], [-2.049, 2.074, 7.272], [-2.094, 6.27, 7.247], [-4.213, 2.11, 8.705], [-0.022, 6.284, 8.826], [-4.122, 6.351, 8.898], [0.061, 1.971, 8.893], [-4.242, 10.846, 9.012], [-0.146, 8.432, 10.298], [-3.992, 4.142, 10.29], [0.173, 4.173, 10.338], [-4.365, 8.578, 10.314], [-8.417, 5.253, 11.408], [-2.219, 9.09, 11.63], [-1.929, 3.408, 11.602], [1.76, 8.135, 11.763], [-5.882, 4.197, 11.79], [-6.251, 8.306, 12.124], [-2.085, 6.254, 12.41], [-3.83, 4.476, 13.563], [-0.298, 7.981, 13.577], [-0.312, 4.502, 13.582], [-3.836, 7.98, 13.626], [-6.623, 5.903, 13.647], [-2.394, 10.707, 13.675], [-1.694, 1.718, 13.632], [2.418, 6.512, 13.681], [-4.143, 2.05, 14.852], [-8.334, 4.119, 14.881], [-2.071, 6.224, 14.903], [-6.26, 8.293, 15.002], [-4.551, 6.459, 16.152], [0.403, 5.97, 16.157], [-1.802, 8.695, 16.182], [-2.334, 3.748, 16.18], [-4.403, 9.986, 16.188], [0.255, 2.435, 16.197], [1.718, 8.563, 16.204], [-5.855, 3.867, 16.216], [-6.249, 8.3, 17.477], [-4.151, 2.04, 17.46], [-2.072, 6.218, 17.488], [-8.334, 4.124, 17.461], [-0.375, 4.387, 18.763], [-2.459, 10.655, 18.769], [-6.515, 5.821, 18.77], [-0.24, 7.917, 18.766], [2.371, 6.604, 18.769], [-3.902, 4.513, 18.766], [-3.773, 8.043, 18.768], [-1.683, 1.774, 18.77], [-2.071, 6.215, 20.038], [-8.335, 4.126, 20.065], [-6.248, 8.302, 20.071], [-4.158, 2.039, 20.06], [-4.552, 6.481, 21.336], [1.715, 8.564, 21.35], [-2.338, 3.734, 21.345], [-4.422, 10.002, 21.345], [-1.808, 8.695, 21.345], [0.276, 2.426, 21.346], [0.406, 5.948, 21.339], [-5.861, 3.865, 21.354], [-6.248, 8.303, 22.654], [-4.16, 2.038, 22.64], [-2.073, 6.214, 22.626], [-8.335, 4.126, 22.655]]}, "structure_relaxed_in_r2scan": {"lattice_angstrom": [[4.176, 8.351, 0.0], [-8.351, 4.176, 0.0], [0.018, 2.047, 40.078]], "species": ["Hf", "Hf", "Hf", "Hf", "Hf", "Hf", "Hf", "Hf", "Si", "Si", "Si", "Si", "Hf", "Hf", "Hf", "Hf", "Hf", "Hf", "Hf", "Hf", "As", "As", "As", "As", "As", "Hf", "Ga", "Ga", "Ga", "Ga", "Ga", "Sb", "Sb", "Sb", "Sb", "Sb", "Ga", "Ga", "Ga", "Ga", "Ga", "As", "As", "As", "As", "As", "Ga", "Ga", "Ga", "Ga", "Ga", "Sb", "Sb", "Sb", "Sb", "Sb", "Ga", "Ga", "Ga", "Ga", "Ga", "As", "As", "As", "As", "As", "Ga", "Ga", "Ga", "Ga", "Ga", "Sb", "Sb", "Sb", "Sb", "Sb", "Ga", "Ga", "Ga", "Ga", "Ga", "As", "As", "As", "As", "As", "Ga", "Ga", "Ga", "Ga", "Ga", "Sb", "Sb", "Sb", "Sb", "Sb", "Ga", "Ga", "Ga", "Ga", "Ga", "As", "As", "As", "As", "As", "As", "Hf", "Hf", "Hf", "Hf", "Hf", "Hf", "Hf", "Hf", "Si", "Si", "Si", "Si", "Hf", "Hf", "Hf", "Hf", "Hf", "Hf", "Hf", "Hf", "Si", "Si", "Si", "Si", "Hf", "Hf", "Hf", "Hf", "Hf", "Hf", "Hf", "Hf", "Si", "Si", "Si", "Si", "Hf", "Hf", "Hf", "Hf", "Hf", "Hf", "Hf", "Hf", "Si", "Si", "Si", "Si"], "cartesian_positions_angstrom": [[-0.412, 2.318, -16.172], [-3.767, 6.027, -16.172], [-5.994, 8.739, -16.16], [-6.536, 3.782, -16.162], [2.448, 8.062, -16.14], [-2.45, 8.632, -16.14], [-3.934, 2.462, -16.136], [-0.243, 5.883, -16.138], [-2.088, 4.172, -15.009], [-6.266, 6.259, -14.868], [-4.176, 10.436, -14.824], [-0.001, 8.347, -14.743], [0.314, 3.815, -13.672], [-4.448, 7.991, -13.699], [-8.086, 4.528, -13.698], [-4.491, 4.527, -13.674], [-1.718, 6.591, -13.577], [-1.697, 10.195, -13.593], [1.697, 6.497, -13.597], [-2.462, 1.755, -13.577], [-2.086, 4.173, -12.27], [2.073, 4.222, -11.736], [-6.251, 4.132, -11.739], [-2.697, 8.395, -11.714], [2.691, 8.299, -11.714], [-0.002, 8.355, -11.356], [-2.014, 6.156, -10.62], [-2.159, 2.191, -10.619], [-6.264, 6.264, -10.412], [2.108, 6.218, -10.383], [-2.102, 10.482, -10.392], [-0.029, 6.322, -8.861], [0.03, 10.381, -8.862], [-4.092, 6.239, -8.934], [-0.083, 2.112, -8.933], [-4.17, 10.439, -8.796], [-4.178, 4.208, -7.29], [-4.163, 8.311, -7.288], [-0.012, 0.039, -7.288], [0.002, 4.144, -7.29], [-0.0, 8.352, -7.212], [-6.264, 4.176, -5.906], [2.088, 4.176, -5.906], [2.088, 8.351, -5.906], [-2.088, 4.176, -5.906], [-2.088, 8.351, -5.906], [-2.088, 10.439, -4.532], [-6.264, 6.264, -4.532], [2.088, 6.264, -4.532], [-2.088, 2.088, -4.532], [-2.088, 6.264, -4.532], [-4.176, 2.088, -2.952], [-4.176, 6.264, -2.952], [-4.176, 10.439, -2.952], [0.0, 2.088, -2.952], [0.0, 6.264, -2.952], [-4.176, 4.176, -1.374], [-4.176, 8.351, -1.374], [0.0, 0.0, -1.374], [0.0, 4.176, -1.374], [0.0, 8.351, -1.374], [-6.264, 4.176, -0.0], [2.088, 4.176, -0.0], [2.088, 8.351, -0.0], [-2.088, 4.176, -0.0], [-2.088, 8.351, -0.0], [-2.088, 10.439, 1.374], [-6.264, 6.264, 1.374], [2.088, 6.264, 1.374], [-2.088, 2.088, 1.374], [-2.088, 6.264, 1.374], [-4.176, 2.088, 2.953], [-4.176, 6.264, 2.953], [-4.176, 10.439, 2.953], [0.0, 2.088, 2.953], [0.0, 6.264, 2.953], [-4.176, 4.176, 4.532], [-4.176, 8.351, 4.532], [0.0, 0.0, 4.532], [0.0, 4.176, 4.532], [0.0, 8.351, 4.532], [-6.264, 4.176, 5.905], [2.088, 4.176, 5.905], [2.088, 8.351, 5.905], [-2.088, 4.176, 5.905], [-2.088, 8.351, 5.905], [-2.259, 10.438, 7.303], [-6.208, 6.243, 7.294], [2.165, 6.274, 7.31], [-2.041, 2.077, 7.283], [-2.092, 6.268, 7.245], [-4.213, 2.122, 8.705], [-0.021, 6.304, 8.825], [-4.119, 6.364, 8.891], [0.067, 1.993, 8.91], [-4.24, 10.847, 8.993], [-0.186, 8.449, 10.313], [-4.0, 4.164, 10.286], [0.119, 4.203, 10.344], [-4.34, 8.584, 10.311], [-8.43, 5.268, 11.43], [-2.24, 9.13, 11.622], [-1.966, 3.4, 11.586], [1.743, 8.124, 11.738], [-5.889, 4.162, 11.778], [-6.255, 8.318, 12.108], [-2.085, 6.263, 12.44], [-3.843, 4.485, 13.592], [-0.289, 7.986, 13.607], [-0.329, 4.487, 13.588], [-3.822, 7.994, 13.614], [-6.623, 5.897, 13.63], [-2.371, 10.707, 13.703], [-1.717, 1.733, 13.626], [2.401, 6.527, 13.678], [-4.134, 2.049, 14.863], [-8.338, 4.127, 14.876], [-2.076, 6.233, 14.913], [-6.266, 8.299, 14.994], [-4.554, 6.472, 16.127], [0.399, 5.97, 16.135], [-1.804, 8.706, 16.183], [-2.335, 3.753, 16.174], [-4.42, 9.992, 16.169], [0.268, 2.433, 16.173], [1.722, 8.573, 16.19], [-5.853, 3.865, 16.198], [-6.254, 8.303, 17.462], [-4.151, 2.048, 17.468], [-2.077, 6.224, 17.499], [-8.334, 4.128, 17.465], [-0.373, 4.394, 18.766], [-2.455, 10.662, 18.776], [-6.514, 5.83, 18.768], [-0.24, 7.926, 18.769], [2.368, 6.61, 18.775], [-3.899, 4.516, 18.772], [-3.776, 8.048, 18.768], [-1.68, 1.775, 18.773], [-2.072, 6.222, 20.028], [-8.333, 4.131, 20.048], [-6.249, 8.306, 20.062], [-4.156, 2.045, 20.053], [-4.554, 6.487, 21.313], [1.719, 8.569, 21.326], [-2.335, 3.739, 21.329], [-4.422, 10.004, 21.313], [-1.808, 8.703, 21.328], [0.279, 2.432, 21.314], [0.408, 5.95, 21.312], [-5.857, 3.868, 21.328], [-6.249, 8.307, 22.62], [-4.158, 2.043, 22.632], [-2.072, 6.22, 22.612], [-8.334, 4.13, 22.633]]}}], "notes_on_the_results": {"notes": ["in cell 1 the two interfaces together are rich in the semiconductor's anions, as the search could choose among a face's endings and add atoms; a real contact with fewer to draw on could have another barrier", "the chemical potentials given are in the middle of the range that the two crystals allow; the search could add or remove atoms at those, as if from a reservoir, and the interface energy includes what that gained; had the two crystals been their only source, with pure elements left over, the same cells would give about 1.4 J/m², or less if those elements reacted in turn", "at electron barriers under 0.19 eV the Fermi level is inside r²SCAN's own conduction band, whose electrons may hold the barrier up"]}, "run_times": ["structure search with the learned potential PET-MAD, 5 runs (155 to 196 atoms): 646 to 1,004 s each on 16 vCPUs (AMD EPYC).", "r²SCAN relaxation in our DFT code (155 atoms): 366 s on 16 vCPUs (AMD EPYC).", "r²SCAN single point in our DFT code (155 atoms): 612 s on 60 vCPUs (AMD EPYC)."]}